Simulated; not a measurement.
{"formula": "Cs2SnI6", "space_group": "Fm-3m", "property": "an insulator's quasiparticle gap, as photoemission measures it", "method": {"name": "G₀W₀, starting from the crystal as relaxed in r²SCAN+rVV10", "program": "dft", "settings": {"start": "r²SCAN"}, "as_run": ["G₀W₀ from r²SCAN, by the DFT code, on the structure that r²SCAN+rVV10 relaxed in the DFT code, with the screening's full dependence on frequency and without spin–orbit coupling or phonons."], "by_quantity": ["band gap, least direct gap: G₀W₀ from r²SCAN"], "in_general": "One step of many-body perturbation theory corrects a starting functional's band edges for screened exchange and correlation. Excitons, phonons and spin–orbit coupling, which usually lower absorption edges, are left out. Started from r²SCAN it averaged 0.1 eV above 24 simple solids' measured gaps, and started from HSE06 0.3, scattering by 0.2. From r²SCAN, shallow filled d levels left gaps too narrow, by 1.4 eV in CuCl and 0.5 in ZnO, probably partly because our basis is incomplete. The DFT code calculates the quasiparticle levels. Our own scripts extrapolate them in plane waves and k-points, interpolate the corrections onto the crystal's denser bands, and for heavy atoms may estimate spin–orbit coupling from its effect in r²SCAN."}, "notes": ["G₀W₀ from r²SCAN, by the DFT code, on the structure that r²SCAN+rVV10 relaxed in the DFT code, with the screening's full dependence on frequency and without spin–orbit coupling or phonons."], "caution": "Some of these results are doubtful; see the notes after them.", "structure": {"cell": {"a": 11.613}, "sites": [["Cs", "8c", 0.25, 0.25, 0.25], ["Sn", "4a", 0, 0, 0], ["I", "24e", 0.2474, 0, 0]], "relaxed_in": "r²SCAN+rVV10", "starting_structure": "a measured one from the Crystallography Open Database"}, "values": {"band_gap_by_G₀W₀_from_r²SCAN_in_eV": 1.55, "least_direct_gap_by_G₀W₀_from_r²SCAN_in_eV": 1.55, "excess_of_the_least_direct_gap_over_the_band_gap_by_G₀W₀_from_r²SCAN_in_eV": 0}, "notes_on_the_results": {"notes": ["Band gap by G₀W₀: 1.55 eV, direct, at Γ. Other k-points, in another valley or along a flat band, lie so near an edge in energy that whether the gap is direct is too close to tell. Taken at face value, the valence band is 0.03 eV lower at X than at Γ.", "In r²SCAN without rVV10, G₀W₀'s two edge states lie 0.29 eV apart. With bare exact exchange in place of r²SCAN's exchange and correlation they would lie 5.7 eV apart, so screening takes back 4.2 eV. The quasiparticles' weights Z are 0.75 at the top and 0.77 at the bottom.", "Convergence: 64 k-points, with the screening and the empty bands cut off at 100 eV, give an unconverged 1.44 eV. Extrapolating the mesh, from 27 and 64 points, changes that by +0.07 eV. Extrapolating the basis, by runs with harder PAW files and cutoffs of up to 260 eV on a coarser mesh, and by a remainder that is fitted to higher cutoffs in small cells, changes it by +0.04 eV. The numerical error is about ±0.08 eV, mostly from the k-mesh.", "So narrow a gap in r²SCAN screens too strongly, and one step of GW from it is unreliable. Spin–orbit coupling narrows r²SCAN's gap by 0.09 eV, and with its effect on each edge G₀W₀ would give about 1.46 eV."], "on_the_method": {"caveats": ["So narrow a gap in r²SCAN screens too strongly, and one step of GW from it is unreliable.", "The numerical error is about ±0.08 eV, mostly from the k-mesh."], "uncertainty_of_the_calculation": {"band gap": "0.08 eV"}}}, "run_times": {"this_calculation": ["G₀W₀@r²SCAN quasiparticle energies with their ground state, 4 runs (9 atoms): from 13 s (1 k-point, 956 bands, 100 eV screening cutoff) to 62 s (1 k-point, 1,955 bands, 165 eV screening cutoff) on 4 vCPUs (Intel Xeon), summing to 2.3 min.", "G₀W₀@r²SCAN quasiparticle energies with their ground state, 3 runs (9 atoms): from 21 s (3×3×3 k-mesh, 956 bands, 100 eV screening cutoff) to 59 s (1 k-point, 3,799 bands, 260 eV screening cutoff) on 16 vCPUs, summing to 2.1 min.", "r²SCAN+rVV10 single point with band energies (9 atoms, 4×4×4 k-mesh, bands at 7 k-points): 10 s on 4 vCPUs (Intel Xeon).", "r²SCAN single point, 2 runs (9 atoms): 6 s (3×3×3 k-mesh) and 17 s (5×5×5 k-mesh) on 4 vCPUs (Intel Xeon).", "r²SCAN single point with band energies, 3 runs (9 atoms, 4×4×4 k-mesh): from 7 s (bands at 2 k-points) to 14 s (bands at 32 k-points) on 4 vCPUs (Intel Xeon), summing to 34 s.", "r²SCAN+SOC single point with band energies, 2 runs (9 atoms, 4×4×4 k-mesh): 16 s (bands at 9 k-points) and 29 s (with a search for the band edges over many further k-points) on 16 vCPUs (Intel Xeon).", "Together these used 59 vCPU-minutes."]}}